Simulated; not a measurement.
{"material": "BiTeBr on BiTeI", "family": "stacked monolayers of unlike semiconductors", "design": {"first": "BiTeI", "second": "BiTeBr"}, "what": "The band offsets of one monolayer on another. The barrier for an electron is the second sheet's conduction edge less the first's, and for a hole the first's valence edge less the second's. Where a sheet's two faces are of different elements, the one named last faces the other sheet. A polar sheet's free structure may be given either way up. No sheet's stability was tested. Structures are Cartesian, in Å.", "method": "The programs are VASP 6.6.1 (our patched build r9) and our DFT code, both without spin polarisation. Each free sheet is relaxed in r²SCAN+rVV10 in VASP, within its structure type, after a rough relaxation in PBEsol. Its band edges against the vacuum are from HSE06 in VASP, plus a shift by spin–orbit coupling. Its r²SCAN edges, which are given for comparison, are also VASP's, without the coupling. For BiTeI, the spin–orbit shift is the difference between HSE06's bands with and without the coupling, in our DFT code. That sheet's bands are then interpolated onto a finer k-mesh, with the help of r²SCAN's bands with the coupling, also from our DFT code. The rise in the vacuum level across BiTeI is from HSE06 in VASP, plus what the coupling adds to it in our DFT code's HSE06. For BiTeBr, the spin–orbit shift is the difference between HSE06's bands with and without the coupling, in our DFT code. That sheet's bands are then interpolated onto a finer k-mesh, with the help of r²SCAN's bands with the coupling, also from our DFT code. The rise in the vacuum level across BiTeBr is from HSE06 in VASP, plus what the coupling adds to it in our DFT code's HSE06. A slightly strained common cell gives the spacing, the binding and the dipole that joining makes, which is added to the offsets. The stack is relaxed in r²SCAN+rVV10 in VASP, with no dipole correction. Its binding and dipole are from single points in r²SCAN+rVV10 in our DFT code, with a dipole correction and without spin–orbit coupling. The common cell stands for a twisted or incommensurate stack, on which the spacing and binding depend. The sheets' mixing of states and screening of each other are left out, as are excitons, and an alloy is one ordered cell. The check against measurements used only VASP, with spin–orbit shifts from r²SCAN, so the steps in our DFT code are untested against measurement.", "check_against_measurements": {"summary": "No barrier for electrons was scored against a measurement in this family. Five between dichalcogenides of Mo, W or Pt were missed by 0.07 eV on average (Baranowski 2017, Li 2021, Catanzaro 2023, Zhao 2024, Zhang 2025). The one that was found for another sheet, from MoS₂ into BN, is converted from two measurements for holes that disagree (Xing 2020, Huberich 2026), and the calculation is 1.3 eV under their mean. The barrier for holes failed its check, mostly through doubtful measurements that it missed by up to 2.8 eV, as from WSe₂ into SnS₂ (Zribi 2019). It was 0.4 to 0.5 eV too small into BN from three dichalcogenides (Ulstrup 2019, Sushko 2020, Magorrian 2022), and 0.4 too large from MoSe₂ into PbI₂ (Xiao 2020). From WS₂ into GaS it is 0.97 eV, against 0.58 for stoichiometric GaS and 0.92 for a sulphur-poor film (Lu 2021). The least change below is a guess from those misses. No binding energy was checked.", "properties": {"barrier for electrons": {"bar": "unchecked", "least_change_taken_as_resolved": "0.6 eV"}}, "failed": {"barrier for holes": "an error in a change of 1.12 eV, against a bar of 0.35 and 1.07 for predicting no change, mostly through three doubtful measurements among nine"}}, "caution": "Some of these results are doubtful; see the notes after them.", "first": {"name": "BiTeI", "formula": "BiTeI", "structure_type": "octahedra, like CdI₂", "edges_against_the_facing_vacuum_eV": {"r2SCAN": {"valence": -6.195, "conduction": -4.311}, "HSE06": {"valence": -6.44, "conduction": -4.316}, "HSE06_with_spin_orbit_shift": {"valence": -6.296, "conduction": -5.323}}, "edges_in_this_cell's_zone": ["0.24 Å⁻¹ from Γ", "0.07 Å⁻¹ from Γ"], "gap_eV": 0.974, "least_direct_gap_eV": 1.144, "vacuum_rise_from_far_to_facing_side_eV": 0.572, "before_relaxing": {"symbols": ["I", "Bi", "Te"], "cell": [[4.3043, 0.0, 0.0], [-2.15215, 3.727633, 0.0], [0.0, 0.0, 17.378938]], "positions": [[0.0, 2.485089, 7.0], [0.0, 0.0, 8.698362], [2.15215, 1.242544, 10.378938]]}, "relaxed": {"symbols": ["I", "Bi", "Te"], "cell": [[4.355657, 0.0, 0.0], [-2.177829, 3.77211, 0.0], [0.0, 0.0, 17.788384]], "positions": [[-0.0, 2.51474, 7.0], [-0.0, 0.0, 9.077752], [2.177829, 1.25737, 10.788384]]}}, "second": {"name": "BiTeBr", "formula": "BiTeBr", "structure_type": "octahedra, like CdI₂", "edges_against_the_facing_vacuum_eV": {"r2SCAN": {"valence": -6.791, "conduction": -4.794}, "HSE06": {"valence": -7.059, "conduction": -4.787}, "HSE06_with_spin_orbit_shift": {"valence": -6.918, "conduction": -5.692}}, "edges_in_this_cell's_zone": ["0.24 Å⁻¹ from Γ", "Γ"], "gap_eV": 1.226, "least_direct_gap_eV": 1.325, "vacuum_rise_from_far_to_facing_side_eV": 1.069, "before_relaxing": {"symbols": ["Br", "Bi", "Te"], "cell": [[4.0326, 0.0, 0.0], [-2.0163, 3.492334, 0.0], [0.0, 0.0, 17.483081]], "positions": [[0.0, 2.328223, 7.0], [0.0, 0.0, 8.591157], [2.0163, 1.164111, 10.483081]]}, "relaxed": {"symbols": ["Br", "Bi", "Te"], "cell": [[4.280194, 0.0, 0.0], [-2.140097, 3.706757, 0.0], [0.0, 0.0, 17.579722]], "positions": [[-0.0, 2.471171, 7.0], [-0.0, 0.0, 8.828595], [2.140097, 1.235586, 10.579722]]}}, "alignment": "type II, with electrons in BiTeBr and holes in BiTeI, 0.61 eV apart", "barriers_from_first_into_second_eV": {"electron": -0.36, "hole": 0.612}, "stack": {"principal_strains": [[-0.0086, -0.0086], [0.0089, 0.0089]], "spacing_A": 3.561, "rigid_binding_meV_per_A2": 9.42, "rise_of_second_sheet_by_the_dipole_eV": 0.01, "before_relaxing": {"symbols": ["I", "Bi", "Te", "I", "Bi", "Te", "I", "Bi", "Te", "I", "Bi", "Te", "I", "Bi", "Te", "I", "Bi", "Te", "I", "Bi", "Te", "Br", "Bi", "Te", "Br", "Bi", "Te", "Br", "Bi", "Te", "Br", "Bi", "Te", "Br", "Bi", "Te", "Br", "Bi", "Te", "Br", "Bi", "Te"], "cell": [[11.424594, 0.0, 0.0], [-5.712296, 9.893988, 0.0], [0.0, 0.0, 24.878106]], "positions": [[4.896254, 0.942285, 10.788384], [7.344382, 1.413427, 8.710632], [5.712297, 3.297997, 7.0], [4.080212, 5.182566, 10.788384], [6.52834, 5.653708, 8.710632], [4.896255, 7.538278, 7.0], [0.816042, 2.355712, 10.788384], [3.26417, 2.826854, 8.710632], [1.632085, 4.711424, 7.0], [3.26417, 9.422846, 10.788384], [0.0, 0.0, 8.710632], [9.792509, 1.88457, 7.0], [0.0, 6.595993, 10.788384], [2.448128, 7.067135, 8.710632], [0.816043, 8.951704, 7.0], [8.160424, 3.769139, 10.788384], [-0.816042, 4.240281, 8.710632], [-2.448127, 6.124851, 7.0], [-4.080212, 8.00942, 10.788384], [-1.632084, 8.480561, 8.710632], [2.448127, 0.471143, 7.0], [2.758127, 6.29485, 14.298384], [1.942085, 8.650561, 16.126979], [0.310001, 6.765992, 17.878106], [6.022297, 3.467996, 14.298384], [5.206255, 5.823708, 16.126979], [3.57417, 3.939138, 17.878106], [9.286466, 0.641143, 14.298384], [8.470424, 2.996854, 16.126979], [6.838339, 1.112284, 17.878106], [-1.322085, 4.881423, 14.298384], [-2.138127, 7.237135, 16.126979], [7.654382, 5.352565, 17.878106], [1.942085, 2.05457, 14.298384], [1.126043, 4.410281, 16.126979], [-0.506042, 2.525711, 17.878106], [-0.506042, 9.121704, 14.298384], [4.390212, 1.583427, 16.126979], [-2.954169, 9.592846, 17.878106], [6.83834, 7.708277, 14.298384], [0.31, 0.17, 16.126979], [4.390213, 8.179419, 17.878106]]}, "relaxed": {"symbols": ["I", "Bi", "Te", "I", "Bi", "Te", "I", "Bi", "Te", "I", "Bi", "Te", "I", "Bi", "Te", "I", "Bi", "Te", "I", "Bi", "Te", "Br", "Bi", "Te", "Br", "Bi", "Te", "Br", "Bi", "Te", "Br", "Bi", "Te", "Br", "Bi", "Te", "Br", "Bi", "Te", "Br", "Bi", "Te"], "cell": [[11.424594, 0.0, 0.0], [-5.712296, 9.893988, 0.0], [0.0, 0.0, 24.926736]], "positions": [[4.893388, 0.949989, 10.833585], [7.343778, 1.413839, 8.730701], [5.711919, 3.297217, 7.000511], [4.085917, 5.17871, 10.832627], [6.527726, 5.65266, 8.729463], [4.896469, 7.536874, 7.000327], [0.802853, 2.35933, 10.81674], [3.266127, 2.827469, 8.731176], [1.631306, 4.710089, 7.0], [3.260523, 9.409391, 10.816464], [0.000236, 0.000732, 8.725833], [9.790984, 1.885805, 7.000323], [0.002312, 6.59797, 10.839392], [2.447303, 7.069502, 8.732915], [0.818416, 8.952414, 7.000284], [8.162276, 3.767584, 10.837787], [-0.814886, 4.238591, 8.733332], [-2.448785, 6.126365, 7.000141], [-4.070634, 8.015114, 10.798051], [-1.633576, 8.479373, 8.730735], [2.448552, 0.471331, 7.00039], [2.752148, 6.300642, 14.377425], [1.940179, 8.648874, 16.191799], [0.310893, 6.766018, 17.926263], [6.018254, 3.466737, 14.372169], [5.206998, 5.822989, 16.193316], [3.572753, 3.937537, 17.926692], [9.290334, 0.655196, 14.393959], [8.470471, 2.995089, 16.189858], [6.839853, 1.112108, 17.926736], [-1.320753, 4.878638, 14.374233], [-2.135434, 7.236956, 16.194086], [7.653845, 5.353661, 17.92662], [1.956202, 2.05112, 14.393567], [1.125449, 4.412265, 16.191695], [-0.506338, 2.527296, 17.926418], [-0.505143, 9.114741, 14.37875], [4.390309, 1.585191, 16.190084], [-2.953306, 9.591981, 17.926472], [6.828261, 7.702769, 14.411635], [0.308988, 0.170445, 16.198357], [4.389784, 8.179178, 17.926371]]}}, "notes_on_the_results": {"warnings": ["One barrier is too near zero for this method to settle the type of alignment."]}, "run_times": ["HSE06 bands of a free sheet in our DFT code, on 12×12 k-points, 2 runs (3 atoms): 24 to 35 s each on 16 vCPUs (Intel Xeon).", "HSE06 bands of a free sheet with spin–orbit coupling in our DFT code, on 12×12 k-points, 2 runs (3 atoms): 322 to 598 s each on 16 vCPUs (AMD EPYC, Intel Xeon).", "r²SCAN bands of a free sheet with spin–orbit coupling in our DFT code, on 24×24 k-points, 2 runs (3 atoms): 55 to 79 s each on 16 vCPUs (Intel Xeon).", "single point in r²SCAN+rVV10, in our DFT code, 3 runs (21 to 42 atoms): 14 to 42 s each on 8 vCPUs (AMD EPYC, Intel Xeon)."]}